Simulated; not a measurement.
{"material": "Zn₀.₈₁₂₅Cd₀.₁₈₇₅S₀.₂₅Se₀.₇₅/Si₀.₁₂₅Ge₀.₈₇₅ on GaAs(110)", "family": "junctions between semiconductors of different families", "design": {"substrate": "GaAs", "face": "110", "first": "Zn0.8125Cd0.1875S0.25Se0.75", "second": "Si0.125Ge0.875"}, "junction": "Zn₀.₈₁₂₅Cd₀.₁₈₇₅S₀.₂₅Se₀.₇₅/Si₀.₁₂₅Ge₀.₈₇₅ on GaAs(110)", "substrate": "GaAs", "face": "110", "method": "VASP. Each layer is strained to the substrate's lattice and relaxed in r²SCAN+rVV10. Its band edges are HSE06's, plus the shift that spin–orbit coupling gives the valence edge in r²SCAN. A superlattice of the two, relaxed in r²SCAN, lines them up. An alloy's conduction edge is the centre of its lowest unfolded valley. Its valence edge comes from the centre of its cell's three top levels, split again by the standard three-band formula, with its parents' calculated splitting under this strain and the cell's own strength of spin–orbit coupling.", "check_against_measurements": {"summary": "Against 14 measured junctions between families, the barrier for holes missed by 0.38 eV on average and by up to 0.75. Ten have germanium or its tin alloy as one side, six of them from one laboratory, and all ten steps came out too large in size. Only two join a III–V to a II–VI, and both came out about 0.2 eV too small. The other two, with silicon and copper chloride, came out 0.6 eV too small, and silicon-rich layers were left out of these rules after that was seen. Ten were measured on (001), where the offset depends on the interface's make-up, and all were calculated on (110). Barriers for electrons missed by 0.34 on average, their changes were no better than predicting none, and the gaps weren't scored.", "properties": {"barrier for holes": {"bar": "missed, with values 0.38 eV off on average against a bar of 0.34, though its error in a change is 0.17 where predicting no change has 0.49", "least_change_taken_as_resolved": "0.65 eV"}}, "failed": {"barrier for electrons": "an error in a change of 0.34 eV, against a bar of 0.17 and 0.33 for predicting no change"}}, "limits": "The atoms are at rest and the interfaces abrupt. Each layer is taken as coherent and uniform, whether or not it could be grown so. This method's gaps are mostly too small, by up to about 0.3 eV in cubic III–V compounds, 0.5 in cubic II–VI ones and 0.9 in ZnO, so it can close a narrow gap that is really open. Real interfaces between families mix and dope each other, which is left out. Against the centre of the top levels in cells of 256 atoms, in r²SCAN without spin–orbit coupling, an alloy's valence edge was mostly within 0.04 eV, but up to 0.12 too low in alloys of very unlike anions, whose highest, partly localised level lay up to 0.18 above it. The small cell also mixes the valleys, so the conduction edge can lie 0.3 eV above the cell's lowest level, and is then uncertain by about 0.1.", "definition": "A barrier is the step in energy that a carrier meets in passing from the first layer into the second, as the mean of the superlattice's two interfaces. For electrons it is the second layer's conduction edge less the first's, and for holes the first layer's valence edge less the second's.", "barriers_eV": {"HSE06": {"electrons": 0.068, "holes": -1.574}, "HSE06 with spin–orbit coupling": {"electrons": 0.068, "holes": -1.543}}, "alignment_as_calculated": "of type II, with electrons in the first layer and holes in the second, whose edges lie 0.70 eV apart, though its smaller barrier is near enough to zero for the method's error to change the type", "first_layer": {"material": "Zn0.8125Cd0.1875S0.25Se0.75", "cell": "one special quasirandom structure of 32 atoms", "unstrained_a_by_Vegards_law_A": 5.667, "mean_strain_in_plane_percent": -0.28, "strain_along_growth_axis_percent": 0.11, "mean_tensile_stress_in_plane_GPa": -0.3, "mean_bond_lengths_A": {"Cd–S": 2.524, "Cd–Se": 2.607, "Zn–S": 2.352, "Zn–Se": 2.446}, "band_gap_eV": {"HSE06": 2.34, "HSE06 with spin–orbit coupling": 2.239}, "HSE06_valleys_above_conduction_edge_eV": {"Γ": [0.0], "L": [1.4, 1.39, 1.34, 1.35], "X": [1.56, 1.56, 1.5], "Δ": [1.69, 1.69, 1.62]}, "splitting_of_top_two_valence_bands_from_its_parents_under_this_strain_eV": 0.019, "small_cells_own_highest_level_above_the_valence_edge_eV": 0.027, "structure_before_relaxing": {"cell_A": [[7.992, 0.0, 0.0], [0.0, 11.302, 0.0], [0.0, 0.0, 8.028]], "symbols": ["Zn", "S", "Zn", "Se", "Zn", "Se", "Cd", "Se", "Zn", "S", "Cd", "Se", "Zn", "Se", "Cd", "S", "Zn", "S", "Zn", "Se", "Zn", "Se", "Zn", "Se", "Zn", "Se", "Zn", "Se", "Zn", "Se", "Zn", "Se"], "positions_A": [[0.0, 0.0, 1.003], [0.0, 1.413, 3.01], [1.998, 2.826, 3.01], [1.998, 4.238, 1.003], [0.0, 0.0, 5.017], [0.0, 1.413, 7.024], [1.998, 2.826, 7.024], [1.998, 4.238, 5.017], [0.0, 5.651, 1.003], [0.0, 7.064, 3.01], [1.998, 8.476, 3.01], [1.998, 9.889, 1.003], [0.0, 5.651, 5.017], [0.0, 7.064, 7.024], [1.998, 8.476, 7.024], [1.998, 9.889, 5.017], [3.996, 0.0, 1.003], [3.996, 1.413, 3.01], [5.994, 2.826, 3.01], [5.994, 4.238, 1.003], [3.996, 0.0, 5.017], [3.996, 1.413, 7.024], [5.994, 2.826, 7.024], [5.994, 4.238, 5.017], [3.996, 5.651, 1.003], [3.996, 7.064, 3.01], [5.994, 8.476, 3.01], [5.994, 9.889, 1.003], [3.996, 5.651, 5.017], [3.996, 7.064, 7.024], [5.994, 8.476, 7.024], [5.994, 9.889, 5.017]]}, "structure_after_relaxing": {"cell_A": [[7.992, 0.0, 0.0], [0.0, 11.302, 0.0], [0.0, 0.0, 8.023]], "symbols": ["Zn", "S", "Zn", "Se", "Zn", "Se", "Cd", "Se", "Zn", "S", "Cd", "Se", "Zn", "Se", "Cd", "S", "Zn", "S", "Zn", "Se", "Zn", "Se", "Zn", "Se", "Zn", "Se", "Zn", "Se", "Zn", "Se", "Zn", "Se"], "positions_A": [[-0.056, 0.088, 1.099], [-0.011, 1.435, 3.02], [1.996, 2.717, 3.01], [1.981, 4.308, 1.145], [0.007, 0.043, 4.921], [-0.101, 1.315, 7.011], [1.998, 2.844, 7.023], [1.978, 4.307, 4.876], [-0.054, 5.664, 1.083], [-0.118, 6.989, 3.016], [1.928, 8.465, 3.065], [1.999, 10.103, 1.041], [-0.065, 5.654, 4.938], [-0.081, 6.979, 7.015], [1.999, 8.576, 6.954], [1.997, 10.128, 4.965], [4.067, 0.073, 1.105], [4.005, 1.433, 3.02], [5.99, 2.712, 3.014], [6.0, 4.162, 1.03], [4.001, 0.029, 4.915], [4.107, 1.314, 7.012], [6.006, 2.82, 7.016], [5.998, 4.159, 4.988], [4.036, 5.614, 1.022], [4.093, 7.008, 3.016], [6.053, 8.427, 3.014], [6.01, 9.877, 1.046], [4.04, 5.602, 4.997], [4.083, 6.987, 7.014], [6.005, 8.508, 7.016], [6.009, 9.887, 4.972]]}}, "second_layer": {"material": "Si0.125Ge0.875", "cell": "one special quasirandom structure of 32 atoms", "unstrained_a_by_Vegards_law_A": 5.623, "mean_strain_in_plane_percent": 0.5, "strain_along_growth_axis_percent": -0.26, "mean_tensile_stress_in_plane_GPa": 1.0, "mean_bond_lengths_A": {"Ge–Ge": 2.451, "Si–Ge": 2.413, "Si–Si": 2.372}, "band_gap_eV": {"HSE06": 0.834, "HSE06 with spin–orbit coupling": 0.764}, "HSE06_valleys_above_conduction_edge_eV": {"L": [0.02, 0.0, 0.09, 0.09], "Δ": [0.17, 0.16, 0.19], "X": [0.32, 0.29, 0.28], "Γ": [0.3]}, "splitting_of_top_two_valence_bands_from_its_parents_under_this_strain_eV": 0.042, "small_cells_own_highest_level_above_the_valence_edge_eV": 0.005, "structure_before_relaxing": {"cell_A": [[7.992, 0.0, 0.0], [0.0, 11.302, 0.0], [0.0, 0.0, 7.928]], "symbols": ["Si", "Si", "Ge", "Ge", "Ge", "Ge", "Ge", "Si", "Ge", "Ge", "Ge", "Ge", "Ge", "Ge", "Ge", "Si", "Ge", "Ge", "Ge", "Ge", "Ge", "Ge", "Ge", "Ge", "Ge", "Ge", "Ge", "Ge", "Ge", "Ge", "Ge", "Ge"], "positions_A": [[0.0, 0.0, 0.991], [0.0, 1.413, 2.973], [1.998, 2.826, 2.973], [1.998, 4.238, 0.991], [0.0, 0.0, 4.955], [0.0, 1.413, 6.937], [1.998, 2.826, 6.937], [1.998, 4.238, 4.955], [0.0, 5.651, 0.991], [0.0, 7.064, 2.973], [1.998, 8.476, 2.973], [1.998, 9.889, 0.991], [0.0, 5.651, 4.955], [0.0, 7.064, 6.937], [1.998, 8.476, 6.937], [1.998, 9.889, 4.955], [3.996, 0.0, 0.991], [3.996, 1.413, 2.973], [5.994, 2.826, 2.973], [5.994, 4.238, 0.991], [3.996, 0.0, 4.955], [3.996, 1.413, 6.937], [5.994, 2.826, 6.937], [5.994, 4.238, 4.955], [3.996, 5.651, 0.991], [3.996, 7.064, 2.973], [5.994, 8.476, 2.973], [5.994, 9.889, 0.991], [3.996, 5.651, 4.955], [3.996, 7.064, 6.937], [5.994, 8.476, 6.937], [5.994, 9.889, 4.955]]}, "structure_after_relaxing": {"cell_A": [[7.992, 0.0, 0.0], [0.0, 11.302, 0.0], [0.0, 0.0, 7.932]], "symbols": ["Si", "Si", "Ge", "Ge", "Ge", "Ge", "Ge", "Si", "Ge", "Ge", "Ge", "Ge", "Ge", "Ge", "Ge", "Si", "Ge", "Ge", "Ge", "Ge", "Ge", "Ge", "Ge", "Ge", "Ge", "Ge", "Ge", "Ge", "Ge", "Ge", "Ge", "Ge"], "positions_A": [[0.005, 0.027, 1.018], [0.009, 1.393, 2.957], [1.965, 2.816, 2.997], [1.994, 4.235, 0.996], [0.028, -0.003, 4.93], [0.009, 1.392, 6.958], [1.992, 2.84, 6.916], [1.99, 4.227, 4.952], [0.005, 5.655, 0.992], [0.009, 7.067, 2.983], [1.994, 8.504, 2.998], [1.966, 9.922, 0.996], [0.029, 5.625, 4.957], [0.01, 7.067, 6.932], [1.99, 8.51, 6.918], [1.993, 9.898, 4.954], [3.991, 0.004, 0.992], [3.987, 1.416, 2.982], [6.025, 2.786, 2.975], [5.998, 4.234, 0.996], [3.968, -0.025, 4.957], [3.986, 1.416, 6.932], [5.999, 2.809, 6.939], [6.003, 4.227, 4.953], [3.991, 5.649, 0.995], [3.987, 7.072, 2.979], [5.998, 8.474, 2.975], [6.025, 9.921, 0.996], [3.968, 5.619, 4.953], [3.987, 7.073, 6.936], [6.003, 8.48, 6.941], [5.998, 9.898, 4.954]]}}, "superlattice_before_relaxing": {"cell_A": [[7.992, 0.0, 0.0], [0.0, 11.302, 0.0], [0.0, 0.0, 31.91]], "symbols": ["Zn", "S", "Zn", "Se", "Zn", "Se", "Cd", "Se", "Zn", "S", "Cd", "Se", "Zn", "Se", "Cd", "S", "Zn", "S", "Zn", "Se", "Zn", "Se", "Zn", "Se", "Zn", "Se", "Zn", "Se", "Zn", "Se", "Zn", "Se", "Zn", "S", "Zn", "Se", "Zn", "Se", "Cd", "Se", "Zn", "S", "Cd", "Se", "Zn", "Se", "Cd", "S", "Zn", "S", "Zn", "Se", "Zn", "Se", "Zn", "Se", "Zn", "Se", "Zn", "Se", "Zn", "Se", "Zn", "Se", "Si", "Si", "Ge", "Ge", "Ge", "Ge", "Ge", "Si", "Ge", "Ge", "Ge", "Ge", "Ge", "Ge", "Ge", "Si", "Ge", "Ge", "Ge", "Ge", "Ge", "Ge", "Ge", "Ge", "Ge", "Ge", "Ge", "Ge", "Ge", "Ge", "Ge", "Ge", "Si", "Si", "Ge", "Ge", "Ge", "Ge", "Ge", "Si", "Ge", "Ge", "Ge", "Ge", "Ge", "Ge", "Ge", "Si", "Ge", "Ge", "Ge", "Ge", "Ge", "Ge", "Ge", "Ge", "Ge", "Ge", "Ge", "Ge", "Ge", "Ge", "Ge", "Ge"], "positions_A": [[7.936, 0.088, 1.099], [7.981, 1.435, 3.02], [1.996, 2.717, 3.01], [1.981, 4.308, 1.145], [0.007, 0.043, 4.921], [7.89, 1.315, 7.011], [1.998, 2.844, 7.023], [1.978, 4.307, 4.876], [7.938, 5.664, 1.083], [7.874, 6.989, 3.016], [1.928, 8.465, 3.065], [1.999, 10.103, 1.041], [7.926, 5.654, 4.938], [7.91, 6.979, 7.015], [1.999, 8.576, 6.954], [1.997, 10.128, 4.965], [4.067, 0.073, 1.105], [4.005, 1.433, 3.02], [5.99, 2.712, 3.014], [6.0, 4.162, 1.03], [4.001, 0.029, 4.915], [4.107, 1.314, 7.012], [6.006, 2.82, 7.016], [5.998, 4.159, 4.988], [4.036, 5.614, 1.022], [4.093, 7.008, 3.016], [6.053, 8.427, 3.014], [6.01, 9.877, 1.046], [4.04, 5.602, 4.997], [4.083, 6.987, 7.014], [6.005, 8.508, 7.016], [6.009, 9.887, 4.972], [7.936, 0.088, 9.122], [7.981, 1.435, 11.043], [1.996, 2.717, 11.033], [1.981, 4.308, 9.168], [0.007, 0.043, 12.944], [7.89, 1.315, 15.035], [1.998, 2.844, 15.046], [1.978, 4.307, 12.899], [7.938, 5.664, 9.106], [7.874, 6.989, 11.04], [1.928, 8.465, 11.089], [1.999, 10.103, 9.065], [7.926, 5.654, 12.961], [7.91, 6.979, 15.038], [1.999, 8.576, 14.977], [1.997, 10.128, 12.989], [4.067, 0.073, 9.129], [4.005, 1.433, 11.043], [5.99, 2.712, 11.037], [6.0, 4.162, 9.053], [4.001, 0.029, 12.938], [4.107, 1.314, 15.035], [6.006, 2.82, 15.04], [5.998, 4.159, 13.011], [4.036, 5.614, 9.045], [4.093, 7.008, 11.039], [6.053, 8.427, 11.037], [6.01, 9.877, 9.069], [4.04, 5.602, 13.02], [4.083, 6.987, 15.037], [6.005, 8.508, 15.039], [6.009, 9.887, 12.995], [0.005, 0.027, 17.064], [0.009, 1.393, 19.004], [1.965, 2.816, 19.043], [1.994, 4.235, 17.042], [0.028, 11.299, 20.977], [0.009, 1.392, 23.005], [1.992, 2.84, 22.963], [1.99, 4.227, 20.998], [0.005, 5.655, 17.038], [0.009, 7.067, 19.03], [1.994, 8.504, 19.044], [1.966, 9.922, 17.043], [0.029, 5.625, 21.004], [0.01, 7.067, 22.978], [1.99, 8.51, 22.965], [1.993, 9.898, 21.0], [3.991, 0.004, 17.039], [3.987, 1.416, 19.029], [6.025, 2.786, 19.022], [5.998, 4.234, 17.042], [3.968, 11.277, 21.004], [3.986, 1.416, 22.979], [5.999, 2.809, 22.986], [6.003, 4.227, 20.999], [3.991, 5.649, 17.042], [3.987, 7.072, 19.026], [5.998, 8.474, 19.022], [6.025, 9.921, 17.043], [3.968, 5.619, 21.0], [3.987, 7.073, 22.982], [6.003, 8.48, 22.987], [5.998, 9.898, 21.001], [0.005, 0.027, 24.996], [0.009, 1.393, 26.935], [1.965, 2.816, 26.975], [1.994, 4.235, 24.974], [0.028, 11.299, 28.908], [0.009, 1.392, 30.937], [1.992, 2.84, 30.895], [1.99, 4.227, 28.93], [0.005, 5.655, 24.97], [0.009, 7.067, 26.962], [1.994, 8.504, 26.976], [1.966, 9.922, 24.975], [0.029, 5.625, 28.935], [0.01, 7.067, 30.91], [1.99, 8.51, 30.896], [1.993, 9.898, 28.932], [3.991, 0.004, 24.97], [3.987, 1.416, 26.961], [6.025, 2.786, 26.953], [5.998, 4.234, 24.974], [3.968, 11.277, 28.935], [3.986, 1.416, 30.911], [5.999, 2.809, 30.918], [6.003, 4.227, 28.931], [3.991, 5.649, 24.974], [3.987, 7.072, 26.957], [5.998, 8.474, 26.954], [6.025, 9.921, 24.975], [3.968, 5.619, 28.931], [3.987, 7.073, 30.914], [6.003, 8.48, 30.919], [5.998, 9.898, 28.932]]}, "superlattice_after_relaxing": {"cell_A": [[7.992, 0.0, 0.0], [0.0, 11.302, 0.0], [0.0, 0.0, 31.91]], "symbols": ["Zn", "S", "Zn", "Se", "Zn", "Se", "Cd", "Se", "Zn", "S", "Cd", "Se", "Zn", "Se", "Cd", "S", "Zn", "S", "Zn", "Se", "Zn", "Se", "Zn", "Se", "Zn", "Se", "Zn", "Se", "Zn", "Se", "Zn", "Se", "Zn", "S", "Zn", "Se", "Zn", "Se", "Cd", "Se", "Zn", "S", "Cd", "Se", "Zn", "Se", "Cd", "S", "Zn", "S", "Zn", "Se", "Zn", "Se", "Zn", "Se", "Zn", "Se", "Zn", "Se", "Zn", "Se", "Zn", "Se", "Si", "Si", "Ge", "Ge", "Ge", "Ge", "Ge", "Si", "Ge", "Ge", "Ge", "Ge", "Ge", "Ge", "Ge", "Si", "Ge", "Ge", "Ge", "Ge", "Ge", "Ge", "Ge", "Ge", "Ge", "Ge", "Ge", "Ge", "Ge", "Ge", "Ge", "Ge", "Si", "Si", "Ge", "Ge", "Ge", "Ge", "Ge", "Si", "Ge", "Ge", "Ge", "Ge", "Ge", "Ge", "Ge", "Si", "Ge", "Ge", "Ge", "Ge", "Ge", "Ge", "Ge", "Ge", "Ge", "Ge", "Ge", "Ge", "Ge", "Ge", "Ge", "Ge"], "positions_A": [[7.962, 0.074, 0.983], [7.987, 1.255, 3.03], [1.993, 2.533, 2.953], [1.983, 4.121, 1.041], [0.021, -0.128, 4.925], [7.901, 1.148, 7.005], [2.002, 2.687, 6.951], [1.975, 4.15, 4.796], [7.975, 5.641, 1.023], [7.88, 6.832, 3.051], [1.937, 8.296, 3.003], [1.993, 9.924, 0.935], [7.917, 5.483, 4.94], [7.914, 6.802, 7.008], [2.001, 8.4, 6.909], [2.003, 9.948, 4.913], [4.025, 0.064, 1.011], [3.992, 1.256, 3.045], [5.987, 2.525, 2.989], [6.0, 4.097, 1.05], [4.004, -0.145, 4.923], [4.106, 1.149, 6.999], [6.011, 2.644, 6.983], [5.994, 3.985, 4.956], [4.001, 5.588, 0.937], [4.098, 6.844, 3.035], [6.058, 8.266, 2.997], [6.001, 9.821, 1.068], [4.038, 5.435, 4.998], [4.086, 6.811, 7.014], [6.011, 8.328, 6.983], [6.016, 9.724, 4.954], [7.947, -0.093, 9.108], [7.987, 1.254, 11.034], [2.002, 2.535, 10.977], [1.984, 4.129, 9.116], [0.024, -0.159, 12.924], [7.905, 1.189, 15.055], [2.011, 2.816, 15.124], [1.974, 4.103, 12.844], [7.94, 5.485, 9.09], [7.875, 6.811, 11.017], [1.94, 8.273, 11.052], [2.003, 9.915, 9.029], [7.92, 5.437, 12.908], [7.912, 6.881, 14.929], [1.992, 8.547, 15.08], [2.005, 9.942, 12.945], [4.068, -0.109, 9.096], [4.006, 1.251, 11.007], [5.992, 2.53, 10.995], [6.003, 3.985, 9.022], [4.001, -0.166, 12.887], [4.095, 1.203, 14.965], [5.993, 2.777, 15.134], [5.998, 3.948, 12.977], [4.036, 5.439, 9.043], [4.106, 6.822, 11.047], [6.058, 8.258, 10.998], [6.015, 9.701, 9.03], [4.035, 5.388, 13.014], [4.086, 6.895, 14.982], [6.019, 8.483, 15.091], [6.015, 9.724, 12.94], [-0.032, 0.091, 17.168], [-0.005, 1.584, 19.015], [1.96, 3.0, 19.103], [1.997, 4.379, 17.095], [0.03, 11.472, 20.985], [0.008, 1.57, 23.012], [1.989, 3.016, 23.014], [1.988, 4.393, 21.054], [-0.028, 5.716, 17.138], [-0.003, 7.265, 19.04], [1.992, 8.686, 19.106], [1.947, 10.062, 17.105], [0.032, 5.794, 21.01], [0.01, 7.243, 22.989], [1.987, 8.688, 23.008], [1.991, 10.069, 21.052], [4.026, 0.035, 17.159], [3.998, 1.618, 19.03], [6.03, 2.982, 19.076], [5.997, 4.271, 17.007], [3.962, 11.453, 21.006], [3.982, 1.593, 22.989], [5.996, 2.983, 23.019], [6.0, 4.411, 21.046], [4.027, 5.711, 17.169], [3.997, 7.276, 19.045], [5.997, 8.667, 19.082], [6.044, 9.946, 17.014], [3.961, 5.79, 21.007], [3.982, 7.249, 22.991], [6.0, 8.654, 23.026], [5.997, 10.084, 21.051], [0.0, 0.206, 25.0], [0.004, 1.561, 26.939], [1.961, 2.981, 27.013], [1.991, 4.408, 25.018], [0.027, 11.474, 28.906], [0.001, 1.492, 30.965], [1.994, 2.897, 30.8], [1.99, 4.426, 28.946], [0.001, 5.827, 24.986], [0.008, 7.24, 26.978], [1.991, 8.676, 26.989], [1.962, 10.106, 25.004], [0.03, 5.824, 28.968], [0.014, 7.128, 31.041], [1.991, 8.553, 30.793], [1.991, 10.077, 28.934], [3.991, 0.18, 24.984], [3.986, 1.583, 26.981], [6.023, 2.957, 26.989], [5.996, 4.403, 25.007], [3.963, 11.455, 28.963], [3.99, 1.496, 31.003], [5.992, 2.871, 30.803], [5.996, 4.444, 28.944], [3.99, 5.819, 24.98], [3.984, 7.252, 26.951], [5.996, 8.645, 26.99], [6.025, 10.097, 25.012], [3.96, 5.82, 28.926], [3.976, 7.123, 31.0], [5.995, 8.512, 30.852], [5.995, 10.08, 28.97]]}, "run_times": ["r²SCAN+rVV10 relaxation of a strained layer in VASP, 2 runs (32 atoms): 1,717 to 2,662 s each on 16 vCPUs (AMD EPYC, Intel Xeon).", "r²SCAN and HSE06 levels of a strained layer in VASP, 2 runs (32 atoms): 1,658 to 2,656 s each on 16 vCPUs (AMD EPYC, Intel Xeon).", "r²SCAN levels of a strained layer, without and with spin–orbit coupling, in VASP, 2 runs (32 atoms): 551 to 1,233 s each on 16 vCPUs (AMD EPYC).", "r²SCAN relaxation of the superlattice in VASP (128 atoms): 3,000 s on 60 vCPUs (AMD EPYC)."]}